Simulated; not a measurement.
{"formula": "C22H12S4", "space_group": "C2/c", "property": "refractive index and optical absorption", "method": {"name": "r²SCAN+rVV10 by independent particles, moved to HSE06's gap, without excitons, local fields, phonons or spin–orbit coupling", "program": "dft", "known_error": "In our tests on three crystals of molecules or rare-gas atoms the refractive index was 6 to 9% too high, partly because their relaxed cells are denser than the measured ones."}, "notes": ["Local fields, which are strong in a molecule or a molecular ion, would lower the index most along its bonds, and can halve the birefringence.", "The onsets rest on HSE06's gap, which is too narrow in such crystals, and leave out excitons, which lower a real edge and so take back much of that error, or reverse it. In our two tests, that gap lay 0.3 and 0.4 eV above the measured edge of absorption.", "Coordinates of k are in the reciprocal axes of the conventional cell."], "caution": "The crystal's structure or ground state is in some doubt; see the notes after the results.", "structure": {"cell": {"a": 37.851, "b": 5.803, "c": 7.743, "beta": 93.39}, "sites": [["C", "8f", 0.0062, 0.1011, 0.0337], ["C", "8f", 0.0425, 0.1614, 0.0663], ["C", "8f", 0.0556, 0.3626, 0.1428], ["C", "8f", 0.0928, 0.3609, 0.1615], ["C", "8f", 0.1082, 0.162, 0.1001], ["C", "8f", 0.1459, 0.1644, 0.1122], ["C", "8f", 0.1582, 0.373, 0.1907], ["C", "8f", 0.1707, 0.0055, 0.057], ["C", "8f", 0.1942, 0.4194, 0.2183], ["C", "8f", 0.2065, 0.0539, 0.0821], ["C", "8f", 0.2182, 0.2584, 0.1631], ["H", "8f", 0.0126, 0.2322, 0.4306], ["H", "8f", 0.0388, 0.5006, 0.1845], ["H", "8f", 0.1619, 0.153, 0.4942], ["H", "8f", 0.203, 0.4216, 0.7808], ["H", "8f", 0.2256, 0.068, 0.5373], ["H", "8f", 0.2463, 0.2936, 0.1812], ["S", "8f", 0.0766, 0.0258, 0.5164], ["S", "8f", 0.124, 0.4445, 0.744]], "relaxed_in": "r²SCAN+rVV10", "starting_structure": "a measured one from the Crystallography Open Database"}, "values": {"refractive_index_at_long_wavelengths": 2.24, "electronic_permittivity": 5.02, "refractive_index_at_589_nm": 3.13, "refractive_index_at_589_nm_by_polarisation": {"at 7° from c": 1.78, "along b": 2.42, "nearly perpendicular to the bc plane": 4.52}, "birefringence_at_long_wavelengths": 1.033, "birefringence_at_589_nm": 2.736, "abbe_number": null, "onset_of_direct_absorption_at_1_per_μm_eV": 2.18, "onset_above_band_gap_eV": 0.11, "onset_of_direct_absorption_at_10_per_μm_eV": 2.19, "direct_absorption_at_589_nm_per_μm": 0, "efficiency_of_an_ideal_solar_cell_0.5_μm_thick_by_direct_absorption_percent": 16.0}, "ground_state": {"method": "r²SCAN+rVV10", "program": "dft", "energy_above_hull_meV_per_atom": 182, "magnetic_order": "none"}, "notes_on_the_results": {"notes": ["Every transition is moved up by 0.48 eV, which makes the least direct gap 2.18 eV, as in HSE06. The band gap in HSE06 is 2.07 eV, and without phonons nothing is absorbed between the two.", "The transition across r²SCAN+rVV10's least direct gap, at the zone-boundary point k = (0.5, 0.5, 0), is allowed: its Kane energy 2|p|²/m is 1.35 eV, as a mean over polarisations.", "Some polarisation reaches 1 per μm at 2.18 eV, and at 3.62 eV all of them do, a spread of 1.45 eV. The first polarisation lies nearly perpendicular to the bc plane and the last along b, 90° apart. In between, the strongest absorption falls back to 0.76 per μm, at 3.47 eV.", "Up to 9 eV, the mean ε₂, smoothed by 0.1 eV, has 5 peaks, of which the lowest in energy and the most prominent are 12 at 2.5 eV, 2.7 at 3.2 eV, 5.1 at 4.7 eV and 3.4 at 6.4 eV.", "The mean index rises by 0.1295 from 656 to 486 nm, for an Abbe number of 16.7, which doesn't count, since the crystal absorbs at or near those wavelengths.", "Sunlight (AM1.5G) offers 13.0 mA/cm² above the band gap of 2.07 eV, of which a film 500 nm thick on a mirror, with no reflection at its front, absorbs 9.8 by direct transitions. With only the radiative loss of a perfect absorber with that gap, a film's efficiency would be 16.0%.", "The remaining notes are on the crystal's structure and ground state.", "In our tests on crystals of molecules, so narrow a gap in r²SCAN+rVV10 was typically 25 to 40% narrower than HSE06's, which may itself be too narrow."]}, "run_times": {"this_property": ["HSE06 single point with band energies (76 atoms, 15 k-points, bands at 5 k-points): 53 s on 32 vCPUs (Intel Xeon).", "r²SCAN+rVV10 single point with independent-particle optics (76 atoms, 25 k-points, 320 bands, k·p interpolation between the k-points): 59 s on 16 vCPUs (Intel Xeon).", "r²SCAN+rVV10 single point with independent-particle optics (76 atoms, 25 k-points, 1 k-point for the optics, 101 empty bands): 46 s on 16 vCPUs (Intel Xeon).", "Together these used 56 vCPU-minutes."]}}